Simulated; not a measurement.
{"fragment": "CH3CC", "formula": "C3H3", "face": "hexagonal MoSi₂(10-11)", "about": "Part of a network of reactions for the thermal atomic layer deposition of MoSi2 on itself. The slab was cut from the crystal at rev-vdW-DF2's lattice (a = 4.612, c = 6.600 Å), and is 6.8 Å thick, with its lowest 45% of atoms held and Si outermost. In rev-vdW-DF2 it had the lowest surface energy, by only 0.7%, of 24 endings of 6 low-index faces that aren't polar, each in its smallest cell, at chemical potentials midway between those of the film's equilibria with its two neighbouring solids. In rev-vdW-DF2's tests of this slab with Cl, CO and an adatom, a finer k-mesh than the energies' moved an energy of adsorption by up to 0.02 eV (1.5%), a wider cell (where the site was the same) by 0.02 eV (1.3%), and more held layers by 0.03 eV (2.0%), where the percentages are of those energies' mean size. The solid MoSi2 of a cycle's reactions is the usual form, against which this one's static energy is +0.028 eV an atom in rev-vdW-DF2. The film is taken to be this form of the crystal, though it may grow in another, or be amorphous.", "method": "Plane-wave PAW DFT. rev-vdW-DF2 made the structures and vibrations, from starts that learned potentials proposed, and r²SCAN+rVV10, optB88-vdW and RPBE are single points on those structures. optB88-vdW is close kin to rev-vdW-DF2, so their agreement shows little, and RPBE has no dispersion, so it binds large fragments too weakly. A star marks what is adsorbed. Each fragment is alone in its cell on a clean face, where a film that grows is crowded and rough. Energies are electronic, with no zero-point energy unless they say so. The slab is Mo18Si42, with its lowest 27 atoms held, in a cell of 1.07 nm² by 22.5 Å, with a dipole correction. Its k-mesh is 2×2 shifted for structures and 3×3 for energies, which are extrapolated from a Gaussian smearing of 0.2 eV. Each energy had a search for lower electronic states. rev-vdW-DF2's also tested for a magnet, and the other methods have spin only where it found one. Free molecules and solids were relaxed in rev-vdW-DF2 too, in cells and meshes of their own, and each method has one cutoff for them and the slab. Atoms count as bonded within 1.22 times the sum of their covalent radii plus 0.1 Å, and hollows of different stacking aren't told apart. Wavenumbers are with the slab held still, so by the reduced mass the stretch of a bond to one of its atoms is too low, by up to about half where that atom is much the lighter.", "search": "The learned potential PET-MAD relaxed 112 starts, which were made by docking it at random sites. It then tried 64 changes to the lowest. Another learned potential relaxed 144 more starts. DFT relaxed 2 of the proposed structures.", "known_errors": ["Against 9 binding energies of H, O and small molecules on Ru, Rh and Ir, derived from measurements, the mean absolute error was 0.33 eV (29% of the mean size) in rev-vdW-DF2, 0.49 (43%) in r²SCAN+rVV10, 0.33 (29%) in optB88-vdW and 0.29 (25%) in RPBE. In rev-vdW-DF2, all of them were too strong. RPBE's error is mostly that of NH₃ and two alkanes, which it binds too weakly or not at all. In rev-vdW-DF2, 7 differences between them of over 0.2 eV (0.61 on average) were 25% off, and 100% had the right sign. So rev-vdW-DF2 missed our pass mark (0.2 eV and 25%, with differences under 50% off and 85% right in sign). Trends between faces are barely tested. No measured case had a halogen, a precursor or a large ligand, or was on Mo or a compound.", "A random 75 early fragments were searched again, about three times as hard and from another seed. In rev-vdW-DF2 that found a state over 0.1 eV lower (3% of a mean formation energy) in 6 of them, by at most 0.8 eV. The larger ones among them had had about 50 to 65 starts on PET-MAD, where later ones have 112."], "formation_energy_eV": {"reaction": "3 CH4(g) → CH3CC* + 4.5 H2(g)", "rev-vdW-DF2": 2.87, "r²SCAN+rVV10": 3.19, "optB88-vdW": 2.87, "RPBE": 4.0, "range": "1.13 eV, 35% of their mean size (0.32 eV without RPBE)", "signs": "agree"}, "in_rev-vdW-DF2": {"bonded": "C to 1 Mo and 2 Si; C to 1 Mo and 1 Si", "bonds_to_the_slab_Å": {"C1–Si(s)": [1.85, 1.9], "C1–Mo(s)": [2.28], "C2–Si(s)": [1.87], "C2–Mo(s)": [2.45]}, "own_bonds_Å": {"C1–C2": 1.41, "C2–C3": 1.51, "C3–H4": 1.1, "C3–H5": 1.1, "C3–H6": 1.1}, "bader_charge_e": -2.23, "bader_charges_e": {"C1": -1.51, "C2": -0.79, "C3": 0.03, "H4": 0.01, "H5": 0.01, "H6": 0.02}, "work_function_eV": {"clean": 5.07, "with_it": 4.79}, "d_band_centre_of_the_bonded_atoms_when_clean_eV": -0.28, "largest_move_of_a_slab_atom_Å": 0.44, "wavenumbers_cm-1": "146 172 234 338 356 488 555 698 948 984 1080 1305 1347 1407 1415 2908 2966 2997", "poses_and_their_eV_above_it_on_the_structures_mesh": [["C to 1 Mo and 2 Si; C to 1 Mo and 1 Si", 0.0], ["C to 1 Mo and 2 Si; C to 1 Mo and 1 Si", 0.38]], "structure_Å": "C1 0.00 0.00 0.18; C2 -1.26 0.54 0.54; C3 -1.37 1.38 1.79; H4 -0.44 1.94 1.99; H5 -2.20 2.09 1.76; H6 -1.54 0.69 2.64; Mo(s) -0.47 1.25 -1.67; Si(s) 0.50 -1.23 -1.11; Si(s) 1.60 1.04 0.13; Si(s) -2.70 -0.06 -0.48"}, "run_times": ["a search for a fragment's poses with the learned potential PET-MAD (66 atoms): 353 s on 16 vCPUs (AMD EPYC).", "relaxations with a learned potential, and not DFT (66 atoms): 22 s on one shared H100.", "rev-vdW-DF2 relaxation of a slab, 3 runs (60 to 66 atoms): 35 to 157 s each on 16 vCPUs (AMD EPYC, Intel Xeon).", "rev-vdW-DF2 single point on a slab, with a search for lower electronic states, 3 runs (60 to 66 atoms): 17 to 202 s each on 16 vCPUs (AMD EPYC).", "r²SCAN+rVV10 single point on a slab, with a search for lower electronic states, 2 runs (60 to 66 atoms): 61 to 408 s each on 16 vCPUs (AMD EPYC, Intel Xeon).", "optB88-vdW single point on a slab, with a search for lower electronic states, 2 runs (60 to 66 atoms): 69 to 101 s each on 16 vCPUs (Intel Xeon).", "RPBE single point on a slab, with a search for lower electronic states, 2 runs (60 to 66 atoms): 22 to 34 s each on 16 vCPUs (AMD EPYC, Intel Xeon).", "rev-vdW-DF2 force constants of an adsorbate by finite differences in the DFT code (66 atoms): 707 s on 16 vCPUs (Intel Xeon)."]}